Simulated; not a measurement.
{"formula": "Cs2Ac2ZrSe6", "space_group": "C2/m", "property": "point defect", "of": {"defect": "Zr vacancy"}, "method": {"name": "HSE06 supercell at one k-point, with the atoms held where r²SCAN+rVV10 left them after a search in PBEsol, and corrected for its size", "program": "VASP 6.6.1, with our DFT code for the band gap and the permittivities, and pydefect 0.10.1 for the correction", "known_error": "This sort of defect wasn't checked systematically, but donors' levels deeper than 0.1 eV were 0.3 eV from measured ones on average, and anion vacancies' 0.5 eV; it binds localised holes less deeply than our study in r²SCAN, by up to 2 eV in the widest gaps."}, "notes": ["Charges from +4 to −4 were calculated, in a supercell of 55 atoms whose images lie 12.9 Å apart. There, at one mean-value k-point, away from Γ, VASP relaxed 64 defect structures with PBEsol, and then, with r²SCAN+rVV10, the best at each charge that the defect held. A relaxation stops, often at its first step in the second functional, once it is predicted to gain under 4 meV more in the first or 8 meV in the second, and that gain is counted. One that runs out of steps may have up to 50 meV left. The size correction (after Kumagai and Oba) uses a static permittivity of 6.8 to 16.9 by axis.", "The remaining notes are on the crystal's structure and ground state.", "The gap in r²SCAN+rVV10 is typically 20 to 30% too narrow, by our tests.", "With spin–orbit coupling a gap in r²SCAN+rVV10 is usually too narrow, so it needn't be nearer the real one than the gap without."], "caution": "Some of these results are doubtful; see the notes after them.", "values": {"stable_charges": null, "transition_levels": null}, "structure": {"cell": {"a": 7.598, "b": 12.943, "c": 8.81, "beta": 107.26}, "sites": [["Cs", "4g", 0, 0.174, 0], ["Ac", "4h", 0, 0.334, 0.5], ["Zr", "2c", 0, 0, 0.5], ["Se", "4i", 0.2288, 0, 0.3124], ["Se", "8j", 0.2149, 0.149, 0.6884]], "relaxed_in": "r²SCAN+rVV10", "starting_structure": "a calculated one from the Alexandria database"}, "ground_state": {"method": "r²SCAN+rVV10", "program": "our DFT code", "energy_above_hull_meV_per_atom": 68, "magnetic_order": "none"}, "notes_on_the_results": {"notes": ["VASP then ran HSE06 on nine of the defect's structures and on the perfect cell, with the atoms held. Those are the states that were stable in r²SCAN or might become so, and the hybrid hasn't tested any other charge. The valence-band top is the perfect cell's highest level, moved by r²SCAN's step from its k-point to the true top, and the gap of 2.7 eV is HSE06's by our DFT code. These values leave out spin–orbit coupling, which narrows the ground state's gap by 0.14 eV.", "Its levels in HSE06 aren't settled, since not every run finished soundly.", "Counting from the valence-band top, the study from r²SCAN+rVV10's energies, in the same gap, has (+2/0) at 0.89 eV; (0/−3) at 1.42 eV; (−3/−4) at 1.76 eV. That study's energy at a charge of −3 isn't plain r²SCAN's, whose self-interaction tends to spread a carrier. The trapped hole's energy is taken from its orbital, as calculated in the same structure without that carrier.", "These further numbers aren't settled. By HSE06's own states, at +4, +2, +1, 0, −1, −2, −3 and −4, (+2/0) lies 0.98 eV above the valence-band top, the metastable (−3/−4) lies 1.28 eV below the conduction-band bottom, (0/−2) lies 1.22 eV below the conduction-band bottom and (−2/−4) lies 0.96 eV below the conduction-band bottom."]}, "run_times": {"this_property": ["Our DFT code, r²SCAN single point, 2 runs (11 atoms): 26 s (3×3×3 k-mesh) and 26 s (100 k-points) on 4 vCPUs.", "Our DFT code, r²SCAN single point with band energies (11 atoms, 3×3×3 k-mesh, bands at 77 k-points): 9 s on 16 vCPUs (AMD EPYC).", "Our DFT code, r²SCAN single point with band energies, 2 runs (11 atoms): 16 s (3×3×3 k-mesh, bands at 10 k-points) and 47 s (48 k-points, bands at 4 k-points) on 4 vCPUs.", "Our DFT code, HSE06 single point with band energies (11 atoms, 3×3×3 k-mesh, bands at 3 k-points): 99 s on 32 vCPUs (AMD EPYC).", "Our DFT code, r²SCAN DFPT Γ-point phonons, permittivity and Born charges with their ground state (11 atoms, 45 k-points, 144-point k-mesh for the field's response in a reduced basis): 19 min on 16 vCPUs (Intel Xeon).", "pydefect, finite-size charge corrections, 78 runs: 2 to 3 s each on 4 vCPUs, summing to 2.8 min.", "Its runs, timed or not, include those on the perfect crystal, and the semilocal search for the defect's structures."]}}